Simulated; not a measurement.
{"formula": "Na2Mg2AsP", "space_group": "P4mm", "property": "refractive index and optical absorption", "method": {"name": "r²SCAN by independent particles, moved to HSE06's gap, without excitons, local fields, phonons or spin–orbit coupling", "program": "dft", "known_error": "In our tests on 54 crystals with direct gaps over 1.2 eV, it missed the refractive index measured below the gap by 3% on average, while Abbe numbers were about a quarter too high, and absorption near the edge was often only half the measured."}, "notes": ["The onsets share the error of HSE06's gap. In our tests on 150 semiconductors to which it gave 1 to 4 eV, HSE06 missed the measured gap by 0.3 eV on average, and was up to about 1 eV too narrow in ionic ones.", "The remaining notes are on the crystal's structure and ground state.", "The gap in r²SCAN is typically 20 to 30% too narrow, by our tests."], "caution": "Some of these results are doubtful; see the notes after them.", "values": {"refractive_index_at_long_wavelengths": 2.6, "electronic_permittivity": 6.75, "refractive_index_at_589_nm": 2.99, "refractive_index_at_589_nm_by_polarisation": {"across c": 3.06, "along c": 2.86}, "birefringence_at_long_wavelengths": 0.061, "birefringence_at_589_nm": 0.2, "abbe_number": null, "onset_of_direct_absorption_at_1_per_μm_eV": 2.1, "onset_above_band_gap_eV": 0.03, "onset_of_direct_absorption_at_10_per_μm_eV": 3.17, "direct_absorption_at_589_nm_per_μm": 1.1, "efficiency_of_an_ideal_solar_cell_0.5_μm_thick_by_direct_absorption_percent": 19.6}, "structure": {"cell": {"a": 4.349, "c": 7.002}, "sites": [["Na", "1a", 0, 0, 0], ["Na", "1b", 0.5, 0.5, 0.2619], ["Mg", "2c", 0.5, 0, 0.6379], ["As", "1a", 0, 0, 0.418], ["P", "1b", 0.5, 0.5, 0.8436]], "relaxed_in": "r²SCAN", "starting_structure": "a calculated one from the Open Quantum Materials Database"}, "ground_state": {"method": "r²SCAN", "program": "dft", "energy_above_hull_meV_per_atom": 5, "magnetic_order": "none"}, "notes_on_the_results": {"notes": ["Every transition is moved up by 0.10 eV, which makes the least direct gap 2.06 eV, as in HSE06. That is also its band gap.", "The transition across r²SCAN's least direct gap, at Γ, is allowed: its Kane energy 2|p|²/m is 6.62 eV, as a mean over polarisations (9.9 across c and 0.00 along c). That is summed over the 2 transitions within about 0.03 eV of the lowest.", "Some polarisation reaches 1 per μm at 2.08 eV, and at 2.54 eV all of them do, a spread of 0.46 eV. By axis, it is first reached at 2.08 eV across c and 2.54 eV along c.", "Up to 9 eV, the mean ε₂, smoothed by 0.1 eV, has peaks of 17 at 4.3 eV and 11 at 5.1 eV.", "Light of 589 nm lies above the direct gap, so the index there is the real part of a complex one, which we haven't tested and which can change fast with the wavelength. The mean index rises by 0.2702 from 656 to 486 nm, for an Abbe number of 7.4, which doesn't count, since the crystal absorbs at or near those wavelengths.", "Sunlight (AM1.5G) offers 13.2 mA/cm² above the band gap of 2.06 eV, of which a film 500 nm thick on a mirror, with no reflection at its front, absorbs 12.1. With only the radiative loss of a perfect absorber with that gap, a film's efficiency would be 19.6%.", "Spin–orbit coupling, which is left out, narrows the band gap by 0.05 eV, and may move the onsets by as much."]}, "run_times": {"this_property": ["HSE06 single point with band energies (6 atoms, 64 k-points, bands at 1 k-point): 10 s on 16 vCPUs (AMD EPYC).", "r²SCAN single point with independent-particle optics (6 atoms, 128 k-points, 55 bands, k·p interpolation between the k-points): 33 s on 4 vCPUs (AMD EPYC).", "r²SCAN single point with independent-particle optics (6 atoms, 128 k-points, 1 k-point for the optics, 11 empty bands): 9 s on 4 vCPUs (AMD EPYC).", "Together these used 5.5 vCPU-minutes."]}}